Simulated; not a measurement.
{"formula": "MgCdSe2", "space_group": "P3m1", "property": "point defect", "of": {"defect": "N on Se's site", "site": ["Se", "1b", "1/3", "2/3", 0.1111]}, "method": {"name": "r²SCAN+rVV10 supercell at one k-point, searched from several starting structures in PBEsol, corrected for its size, and set against HSE06's band edges", "program": "VASP 6.6.1, with our DFT code for the band edges and the permittivity, and pydefect 0.10.1 for the correction", "known_error": "Twenty-four acceptors' levels were 0.26 eV from measured ones on average, and mostly too deep, and localised holes were up to 0.8 eV too deep; formation energies were 0.5 eV off for Schottky and Frenkel pairs, nearly all in halides, and a like calculation of neutral oxygen vacancies was 0.8 eV off."}, "notes": ["Charges from +3 to −1 were calculated, in a supercell of 48 atoms whose images lie 11.0 Å apart. There, at one mean-value k-point, away from Γ, VASP relaxed 20 defect structures with PBEsol, and then, with r²SCAN+rVV10, the best at each charge that the defect held. A relaxation stops, often at its first step in the second functional, once it is predicted to gain under 4 meV more in the first or 8 meV in the second, and that gain is counted. One that runs out of steps may have up to 50 meV left. The size correction (after Kumagai and Oba) uses a static permittivity of 7.8 to 8.2 by axis. Of two sites it is on the one that is lowest at a charge of −1, by 0.35 eV in PBEsol. Its other charges were started only there, and on another site its levels may differ.", "N₂ is taken as no richer than at 1000 K and 1 bar, and all else is at 0 K.", "The remaining notes are on the crystal's structure and ground state.", "The gap in r²SCAN+rVV10 is typically 20 to 30% too narrow, by our tests."], "caution": "Some of these results are doubtful; see the notes after them.", "values": {"host_band_gap_eV": 2.36, "stable_charges": null, "transition_levels": [{"charges": "+3/+2", "above_valence_band_eV": 0.05, "below_conduction_band_eV": 2.31}, {"charges": "+2/+1", "above_valence_band_eV": null, "below_conduction_band_eV": null}, {"charges": "+1/0", "above_valence_band_eV": null, "below_conduction_band_eV": null}, {"charges": "0/-1", "above_valence_band_eV": 0.37, "below_conduction_band_eV": 1.99, "kind": "hole localised at the defect"}], "formation_energy_with_fermi_level_at_valence_band_top_eV": {"+3": 2.86, "+2": 2.92, "+1": null, "0": 3.13, "-1": 3.51}, "formation_energy_with_fermi_level_in_mid_gap_eV": 2.32, "growth_for_these_energies": {"favours_the_defect": "most", "chemical_potentials_from_elements_at_0_K_eV": {"N": -1.03, "Se": -1.45}, "in_equilibrium_with": ["the phases into which the crystal would decompose, in its place", "elemental Cd", "N₂ gas at 1000 K and 1 bar", "solid CdSe from the Materials Project"]}, "unpaired_electrons": {"+3": 0, "+2": 1, "+1": 0, "0": 1, "-1": 0}}, "structure": {"cell": {"a": 4.262, "c": 6.922}, "sites": [["Mg", "1a", 0, 0, 0], ["Cd", "1b", "1/3", "2/3", 0.4932], ["Se", "1a", 0, 0, 0.6285], ["Se", "1b", "1/3", "2/3", 0.1111]], "relaxed_in": "r²SCAN+rVV10", "starting_structure": "a calculated one from the Open Quantum Materials Database"}, "ground_state": {"method": "r²SCAN+rVV10", "program": "our DFT code", "energy_above_hull_meV_per_atom": 13, "magnetic_order": "none"}, "notes_on_the_results": {"notes": ["Aligned by the mean electrostatic potential, HSE06's valence-band top lies 0.30 eV below r²SCAN+rVV10's, and its conduction-band bottom 0.18 eV above r²SCAN+rVV10's, whose gap is 1.89 eV with the supercell's settings. Unless it is said below, a deep level stays put while those edges move, so its depth changes by that edge's shift.", "At the level (0/−1) the hole is localised on a single N (one with 1 Cd and 3 Mg neighbours). Its energy is taken from the orbital that it empties, in the distorted cell with that orbital filled, since r²SCAN would spread it out, and moves with the valence-band top from r²SCAN to HSE06. In our tests holes that spread this far over their neighbours came out 0.2 to 0.3 eV too deep in a cell of the usual size.", "At a charge of −1, it has 3 Mg at 2.03 Å and 1 Cd at 2.19 Å, where Se had 3 Mg at 2.58 Å and 1 Cd at 2.64 Å. At a charge of +2, with one unpaired electron and 88% of the atoms' spin on one Se and one N, it has 1 Se at 1.86 Å and 3 Mg at 2.15 Å, where Se had 3 Mg at 2.58 Å and 1 Cd at 2.64 Å (of which 1 Cd is now 4.43 Å away), and lies 0.7 Å off the site, and one Se atom has moved 1.6 Å towards the defect's site. At a charge of +3, it has 1 Se at 1.86 Å and 3 Mg at 2.14 Å, where Se had 3 Mg at 2.58 Å and 1 Cd at 2.64 Å (of which 1 Cd is now 4.42 Å away), and lies 0.7 Å off the site, and one Se atom has moved 2.1 Å towards the defect's site, and two Se have formed a bond of 2.51 Å. At a charge of 0 the defect has the localised hole. 49% of its orbital is on one N, with 10% on one Cd and 8% on one Se nearby. The N's 3 bonds to Mg, of 2.03 Å, lengthen by between 0.06 and 0.09 Å, and its bond to Cd, of 2.19 Å, lengthens by 0.19 Å.", "At a charge of +1 it or the atoms near it can rearrange, but the best such structure that was found misses being stable by 0.41 eV where it comes nearest: it has 1 Se at 1.99 Å and 3 Mg at 2.05 to 2.12 Å, where Se had 3 Mg at 2.58 Å and 1 Cd at 2.64 Å (of which 1 Cd is now 4.90 Å away), and lies 1.2 Å off the site, and one Cd atom has moved 1.2 Å away from the defect's site.", "These energies put the crystal 13 meV per atom above its competing phases of other formulas, which is within the functional's error, so it is taken as level with them, which narrows the chemical potentials' range or fixes them.", "The following capture's numbers are only for information, and aren't settled, since the carrier is loosely trapped, and in GaN such a one's emission came out 0.8 eV too low. At a charge of 0 the defect can capture an electron from the conduction-band bottom, which frees 1.99 eV. The atoms then move, by 4.0 amu^½ Å in mass-weighted distance, and give 0.45 eV to phonons, so the emission peaks at 1.54 eV. Of that relaxation, 0.13 eV is the correction for the cell's size, mostly for the ions' polarisation beyond it. The motion and its forces are only those within the cell. By the forces that set off that motion, the phonons' mean energy is 31 meV, and so the Huang–Rhys factor is 14. That makes the band 0.28 eV wide at half its height in the cold, and 0.38 eV at 300 K. The two states' parabolas cross 1.3 eV up, which is the classical barrier to capture without light. Any error in HSE06's gap passes into these energies.", "That near the valence-band top, and at so high a charge, (+3/+2) may not lie in the gap at all, given the error of the correction for the cell's size.", "The closed shell at a charge of +1 came out unstable beside a stable open one, from whose structure it wasn't started. So a lower form or spin of it may have been missed, and its energy and levels aren't settled.", "These numbers aren't settled, and are only for information. The charges that came out stable are +3, +2, 0 and −1. With the Fermi level at the valence-band top, the formation energy came out at 3.43 eV at a charge of +1. Counted from the valence-band top, the runs put the level (+2/0) at 0.11 eV.", "The level (+3/+2) lies inside r²SCAN's own valence band, and would leave the gap if it moved with that edge to HSE06's. Only the nearest neighbours are listed, so longer bonds may be left out."]}, "run_times": {"this_property": ["Our DFT code, r²SCAN single point, 2 runs (4 atoms): 7 s (108 k-points) and 9 s (450 k-points) on 4 vCPUs (AMD EPYC).", "Our DFT code, r²SCAN single point with band energies, 2 runs (4 atoms, 108 k-points): 6 s (bands at 3 k-points) and 8 s (bands at 69 k-points) on 4 vCPUs (AMD EPYC).", "Our DFT code, HSE06 single point (4 atoms, 108 k-points): 12 s on 16 vCPUs (Intel Xeon).", "Our DFT code, r²SCAN single point with band energies (4 atoms, 240 k-points, bands at 4 k-points): 10 s on 4 vCPUs (Intel Xeon).", "Our DFT code, r²SCAN DFPT Γ-point phonons, permittivity and Born charges with their ground state (4 atoms, 196 k-points, further k-points of its own for the field's response): 58 s on 4 vCPUs (Intel Xeon).", "pydefect, finite-size charge corrections, 29 runs: 1 to 3 s each on 4 vCPUs (AMD EPYC), summing to 58 s.", "Its runs, timed or not, include those on the perfect crystal, and any on an element, but not those behind its hull of competing phases."]}}